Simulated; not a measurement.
{"formula": "BN", "space_group": "P6_3/mmc", "property": "point defect", "of": {"defect": "Fe on B's site"}, "method": {"name": "DD-RSH-CAM supercell at one k-point, with the atoms relaxed from where r²SCAN+rVV10 left them after a search in PBEsol, and corrected for its size", "program": "VASP 6.6.1, with our DFT code for the band gap and the permittivities, and pydefect 0.10.1 for the correction", "known_error": "Only four levels of V to Ni in semiconductors were checked, which were 0.5 eV from measured ones on average and up to 1.2; those tests had no relaxation in the hybrid. This method failed a later check on 3d metals on a host atom's site, though it would have passed without the cases in Ge. It missed 4 of 13 measured levels, and we allowed at most a fifth. With each missed one put at a band edge, it was off by 27% of the gap on average, and a guess of mid-gap by 28%. That leaves out 32 more, which it hadn't settled or hadn't been run for. Of the 8 in hosts other than Ge it missed 1, and was off by 19%, against that guess's 23%."}, "notes": ["Charges from +3 to −3 were calculated, in a supercell of 96 atoms whose images lie 9.9 Å apart. There, at one mean-value k-point, away from Γ, VASP relaxed 37 defect structures with PBEsol, and then, with r²SCAN+rVV10, the best at each charge that the defect held. A relaxation stops, often at its first step in the second functional, once it is predicted to gain under 4 meV more in the first or 8 meV in the second, and that gain is counted. One that runs out of steps may have up to 50 meV left. The size correction (after Kumagai and Oba) uses a static permittivity of 3.2 to 6.3 by axis.", "Only the nearest neighbours are listed, so longer bonds may be left out.", "The remaining notes are on the crystal's structure and ground state.", "The gap in r²SCAN+rVV10 is typically 20 to 30% too narrow, by our tests."], "caution": "Some of these results are doubtful; see the notes after them.", "values": {"host_band_gap_eV": 6.74, "stable_charges": [2, 0, -1, -2], "transition_levels": [{"charges": "+2/0", "above_valence_band_eV": 0.42, "below_conduction_band_eV": 6.32}, {"charges": "0/-1", "above_valence_band_eV": 4.53, "below_conduction_band_eV": 2.21}, {"charges": "-1/-2", "above_valence_band_eV": 6.54, "below_conduction_band_eV": 0.2}], "capture_of_a_carrier": {"charge_before": -1, "captures": "hole", "zero_phonon_line_eV": 4.53, "relaxation_energy_eV": 0.53, "mean_phonon_energy_meV": 124, "huang_rhys_factor": 4.3, "classical_barrier_to_nonradiative_capture_eV": 7.57, "emission_peak_if_radiative_eV": 4.0, "emission_width_at_300_K_eV": 0.61}}, "structure": {"cell": {"a": 2.501, "c": 6.526}, "sites": [["B", "2c", "1/3", "2/3", 0.25], ["N", "2d", "1/3", "2/3", 0.75]], "relaxed_in": "r²SCAN+rVV10", "starting_structure": "a measured one from the Crystallography Open Database"}, "ground_state": {"method": "r²SCAN+rVV10", "program": "our DFT code", "energy_above_hull_meV_per_atom": 0, "magnetic_order": "none"}, "notes_on_the_results": {"notes": ["VASP then relaxed the perfect cell and six of the defect's structures in DD-RSH-CAM, on the same lattice but without dispersion forces. The perfect cell's atoms hardly moved. The valence-band top is the perfect cell's highest level, moved by r²SCAN's step from its k-point to the true top, and the gap of 6.7 eV is DD-RSH-CAM's by our DFT code. DD-RSH-CAM's share of exact exchange falls from 100% at short range to 26% at long range, which is the inverse of the crystal's electronic permittivity, and is half way between at 0.3 Å.", "With r²SCAN+rVV10, VASP also ran the states that are stable or nearly so in a larger supercell, of 200 atoms whose images lie 12.5 Å apart, but not every run there finished and came to rest. So they all keep the first cell's energies.", "As the Fermi level rises through the gap, the defect's charge goes from +2 to 0, then −1, then −2. (+2/0) lies 0.42 eV above the valence-band top and 6.32 eV below the conduction-band bottom. It takes more than one electron at once (negative U), and there the charge +1 lies 0.20 eV higher. (0/−1) lies 4.53 eV above the valence-band top and 2.21 eV below the conduction-band bottom. (−1/−2) lies 6.54 eV above the valence-band top and 0.20 eV below the conduction-band bottom.", "Counting from the valence-band top, the study from r²SCAN+rVV10's energies, in HSE06's gap of 5.5 eV, has (+1/0) at 1.24 eV; (0/−1) at 3.73 eV; (−1/−2) at 4.92 eV. That puts (+1/0) 4.28 eV, (0/−1) 1.78 eV and (−1/−2) 0.60 eV below HSE06's conduction-band bottom.", "At a charge of −1, with four unpaired electrons and 96% of the atoms' spin on one Fe, it has 4 N at 1.90 to 2.19 Å, where B had 3 N at 1.44 Å, and lies 1.2 Å off the site. At a charge of −2, with three unpaired electrons and 89% of the atoms' spin on one Fe, it has 4 N at 1.94 to 2.24 Å and 1 B at 2.25 Å, where B had 3 N at 1.44 Å, and lies 1.1 Å off the site. At a charge of 0, with five unpaired electrons and 90% of the atoms' spin on one Fe, it has 4 N at 1.83 to 2.18 Å, where B had 3 N at 1.44 Å, and lies 1.0 Å off the site. At a charge of +2, with three unpaired electrons and 76% of the atoms' spin on one Fe, it has 4 N at 1.84 to 2.06 Å, where B had 3 N at 1.44 Å, and lies 1.2 Å off the site.", "The defect's own relaxation in DD-RSH-CAM gained 0.75 eV at +2, 0.34 eV at +1, 0.04 eV at 0, 0.28 eV at −1, 0.52 eV at −2 and 0.29 eV at −3.", "At a charge of −1 the defect can capture a hole from the valence-band top, which frees 4.53 eV. The atoms then move, by 1.5 amu^½ Å in mass-weighted distance, and give 0.53 eV to phonons, so the emission peaks at 4.00 eV. Of that relaxation, 0.14 eV is the correction for the cell's size, mostly for the ions' polarisation beyond it. The motion and its forces are only those within the cell. By the forces that set off that motion, the phonons' mean energy is 124 meV, and so the Huang–Rhys factor is 4.3. That makes the band 0.60 eV wide at half its height in the cold, and 0.61 eV at 300 K. The two states' parabolas cross 7.6 eV up, which is the classical barrier to capture without light. Any error in DD-RSH-CAM's gap passes into these energies. Stiff modes rule the phonons' mean energy, so the Huang–Rhys factor is a lower bound. This isn't the light of a transition within Fe's own d or f shells, which wasn't calculated. This hybrid's light wasn't checked against measurement.", "At a charge of −2 at least one starting structure didn't settle, or rearranged the whole cell, and is left out. Where Fe has a partly filled d or f shell, its levels are less sure, since its starting structures and spins come from semilocal functionals, and a hybrid too can misplace such a shell. That near the conduction-band bottom, and at so high a charge, (−1/−2) may not lie in the gap at all, given the error of the correction for the cell's size.", "In r²SCAN another spin lay about as low at a charge of +1. The hybrid may not have been run with that spin, so such a charge may be more stable than it seems here.", "The functionals r²SCAN+rVV10, HSE06 and DD-RSH-CAM agree that this defect can turn positive (a donor level) or negative (an acceptor level), but not on its charges: in r²SCAN+rVV10 and HSE06 it is stable at a charge of +1, 0, −1 and −2; in DD-RSH-CAM at +2, 0, −1 and −2. A level counts here however deep it is, and needn't dope the crystal. Of the levels that can be compared, (+1/0) differs most: r²SCAN+rVV10 and HSE06 put it 22% and 11% of the way up their gaps, and differ by 11% of the gap. These results aren't independent: each hybrid starts from r²SCAN+rVV10's structures and spins and tries no other charge, and r²SCAN+rVV10 takes HSE06's band edges.", "Across a series of dopants on B's site in this crystal, r²SCAN+rVV10, HSE06 and DD-RSH-CAM mostly agree on the trend of the levels that all three give as values. Among 12 dopants, 66 pairs of those levels have the same charges and lie at least 5% of the gap apart in some functional, and all three put 54 of these pairs in the same order. That leaves out any level that one of them doesn't settle, on which they may agree less. On whether a dopant can turn positive, negative, both or neither anywhere in the gap, they agree for 9 of the 9 whose stable charges all three give."]}, "run_times": {"this_property": ["Our DFT code, r²SCAN DFPT permittivity and Born charges with their ground state (4 atoms, 324 k-points, further k-points of its own for the field's response): 16 s on 4 vCPUs (Intel Xeon).", "Our DFT code, RPA@r²SCAN dielectric matrix at one q-point with its ground state (4 atoms, 18 k-points, 317 empty bands, 150 eV screening cutoff): 2 s on 4 vCPUs (AMD EPYC).", "Our DFT code, DD-RSH-CAM single point (4 atoms, 192 k-points): 3 s on 16 vCPUs (AMD EPYC).", "Our DFT code, DD-RSH-CAM's screened stand-in single point with band energies (4 atoms, 192 k-points, bands at 6 k-points): 11 s on 16 vCPUs (AMD EPYC).", "Our DFT code, r²SCAN single point, 2 runs (4 atoms): 3 s (324 k-points) and 7 s (1,350 k-points) on 4 vCPUs.", "Our DFT code, r²SCAN single point with band energies, 4 runs (4 atoms): from 2 s (720 k-points, bands at 4 k-points) to 4 s (324 k-points, bands at 140 k-points) on 4 vCPUs, summing to 12 s.", "Our DFT code, HSE06 single point with band energies (4 atoms, 192 k-points, bands at 6 k-points): 12 s on 16 vCPUs (AMD EPYC).", "Our DFT code, r²SCAN DFPT Γ-point phonons, permittivity and Born charges with their ground state (4 atoms, 324 k-points, further k-points of its own for the field's response): 8 s on 4 vCPUs (Intel Xeon 6975P-C).", "pydefect, finite-size charge corrections, 50 runs: 2 to 3 s each on 4 vCPUs (AMD EPYC), summing to 1.9 min.", "Its runs, timed or not, include those on the perfect crystal, and the semilocal search for the defect's structures."]}}